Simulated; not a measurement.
{"reaction": "SiMe3(iPr) → SiHMe3 + propene", "what": "β-Hydride elimination from iPr in isopropyltrimethylsilane, in the gas", "ligands": {"Me": "methyl", "iPr": "isopropyl"}, "about": "Each species is calculated as one uncharged molecule in vacuum, in its lowest form found, whatever its form in a real solid, liquid or vapour. Molecules are chosen to fill series, and some have never been made.", "series": ["β-Hydride elimination from iPr in MMe3(iPr), in the gas", "β-Hydride elimination from X in SiMe3X, in the gas", "β-Hydride elimination from iPr in Si(iPr)Z3, in the gas"], "method": {"program": "The DFT code, in Gaussian basis sets, with all electrons and scalar relativity (X2C).", "structures": "Shapes, conformers and spins were searched with the learned potential OrbMol-v2. The lowest few of each spin were then relaxed in PBE0-D3(BJ), which also gave the harmonic vibrations. That used x2c-TZVPPall on C and H, and the energies' basis on other atoms.", "energies": "Single points on those structures, each with a search for lower electronic states, in x2c-TZVPPall (quadruple zeta from K on) with added diffuse functions, and with no counterpoise correction. Open shells are unrestricted, and so is a singlet where that lowers it. Each species has the spin that is lowest in ωB97M-V, which is the main method. ωB97M(2) is a double hybrid.", "CCSD(T)": "On restricted Hartree–Fock orbitals, in x2c-TZVPPall, plus MP2's change on going to x2c-QZVPPall with added diffuse functions. Hf to Hg instead have cc-pwCVTZ-PP and cc-pwCVQZ-PP, with core potentials. The valence is correlated, with any shells just under it, and the rest is frozen. It isn't extrapolated to a complete basis.", "thermal_terms": "An ideal gas at 1 bar, of rigid rotors with PBE0-D3(BJ)'s unscaled harmonic vibrations. The entropy of modes under about 100 cm⁻¹ is damped by Grimme's formula. Only one conformer counts, so entropies and free energies of floppy molecules are rough. All the methods share these terms, and the spin–orbit shift.", "charges_and_bond_orders": "Intrinsic charges and spin populations come from the DFT code's own form of intrinsic atomic orbitals, and bond orders are Wiberg–Mayer indices in similar orbitals.", "spin_orbit_coupling": "Only degenerate radicals' first-order lowering is counted, from their PBE0 orbitals, or for a free atom from the DFT code's built-in PBE atom."}, "check_against_measurements": "This kind of step is unchecked, as the check had no such case. On 16 measured enthalpies of reductive elimination (of H2, CH4, SiH4 or a halogen, mostly from groups 13 and 14), ωB97M-V is off by a mean of 11 kJ/mol (3.7%), and passes the marks that were set beforehand.", "check_of_the_search": "Of 139 random reactions that were searched again, with 2.5 times the effort and other random starts, 0 of 263 species and 2 of 32 saddles came out over 4 kJ/mol lower. The largest fall in a barrier was 41 kJ/mol (13%). The reaction enthalpies moved by a mean of 0.1 kJ/mol (0.04%). That leaves out 1 whose repeat hadn't ended.", "products_less_reactants": {"enthalpy_at_298_K_kJ_per_mol": {"ωB97M-V": 115.1, "PBE0-D3(BJ)": 124.3, "r²SCAN-D4": 114.9, "ωB97M(2)": 114.7, "CCSD(T)": 111.2}, "agreement": "The 5 values agree on its sign. They span 13 kJ/mol, or 11% of ωB97M-V's.", "its_parts_kJ_per_mol": {"ωB97M-V electronic energy": 129.4, "spin–orbit shift": 0.0, "PBE0-D3(BJ) zero-point energy": -15.5, "heating to 298 K": 1.2}, "PBE0-D3(BJ)_entropy_at_298_K_J_per_mol_K": 165, "ωB97M-V_Gibbs_energy_at_1_bar_kJ_per_mol": {"298 K": 66, "500 K": 31, "700 K": -2}, "D3(BJ)_dispersion's_part_of_PBE0's_value_kJ_per_mol": 17.3}, "barrier": {"path": "One step, in the reactant's spin, in which a hydrogen moves from the ligand's β carbon to the centre, through a four-membered ring. No other mechanism was searched, and one may be faster.", "search": "It's the lowest found in 16 tries with the learned potential OrbMol-v2, refined in PBE0-D3(BJ). Only the potential's own saddle, which lies close by, was followed downhill to both sides.", "check_against_measurements": "This reaction counts as unchecked, as the check had too few cases like it. A check on 9 measured activation energies (of β-hydride elimination from alkyls of B, Al and Ga, and of the decay of SiH4, Si2H6 and GeH4) missed its marks, as only 5 gave a saddle in PBE0. With ωB97M-V added for such saddles, 9 of the same cases give one, and ωB97M-V is off by a mean of 10 kJ/mol (6.3%), and most on Si2H6, whose saddle lies under its products. Its changes between like molecules are 83% off, and too few are clear for a verdict.", "from_the_separate_reactants_to_the_saddle_without_tunnelling": {"enthalpy_at_298_K_kJ_per_mol": {"ωB97M-V": 374.9, "PBE0-D3(BJ)": 364.4, "r²SCAN-D4": 355.6, "ωB97M(2)": 381.3, "CCSD(T)": 378.1}, "agreement": "The 5 values agree on its sign. They span 26 kJ/mol, or 7% of ωB97M-V's.", "its_parts_kJ_per_mol": {"ωB97M-V electronic energy": 390.1, "spin–orbit shift": 0.0, "PBE0-D3(BJ) zero-point energy": -14.3, "heating to 298 K": -0.9}, "PBE0-D3(BJ)_entropy_at_298_K_J_per_mol_K": 1, "ωB97M-V_Gibbs_energy_at_1_bar_kJ_per_mol": {"298 K": 375, "500 K": 375, "700 K": 377}, "D3(BJ)_dispersion's_part_of_PBE0's_value_kJ_per_mol": -1.3}, "saddle_in_PBE0-D3(BJ)": {"imaginary_wavenumber_cm⁻¹": 741, "breaking": [{"bond": "C–H", "length_Å": 1.645, "order": 0.24}, {"bond": "Si–C", "length_Å": 2.32, "order": 0.27}], "forming": [{"bond": "Si–H", "length_Å": 1.64, "order": 0.39}], "moving_hydrogen's_intrinsic_charge_e": -0.18, "centre's_intrinsic_charge_e": 1.2, "atoms_Å": "Si 0.000 0.000 0.000; C 0.851 -1.708 -0.128; H 1.907 -1.535 -0.369; H 0.819 -2.244 0.825; H 0.429 -2.354 -0.899; C 1.034 0.711 1.420; H 1.049 1.802 1.382; H 2.058 0.328 1.422; H 0.580 0.426 2.375; C 0.138 0.746 -1.717; H 0.811 0.161 -2.348; H -0.836 0.785 -2.207; H 0.515 1.768 -1.651; C -2.254 0.023 0.514; C -1.976 -1.215 -0.041; C -2.355 -1.590 -1.439; H -1.082 1.170 0.387; H -2.857 0.739 -0.034; H -2.284 0.145 1.591; H -1.687 -2.013 0.632; H -3.107 -2.386 -1.442; H -1.511 -1.952 -2.035; H -2.784 -0.738 -1.971"}}, "rates": {"method": "Transition-state theory for this one path, with no tunnelling or recrossing. It's capped where the step or its reverse would outrun the collisions of hard spheres 5 Å across. It's the forward rate alone, in the high-pressure limit, so a small molecule at a reactor's pressure can be far slower, and a surface far faster. The rates aren't checked against measurements, and an error of 10 kJ/mol changes one 8-fold at 300 °C. The methods share their entropies, whose error can be tenfold too, and isn't in the spread.", "200 °C": {"log10_of_the_rate_per_s": {"ωB97M-V": -28.4, "PBE0-D3(BJ)": -27.3, "r²SCAN-D4": -26.3, "ωB97M(2)": -29.1, "CCSD(T)": -28.8}, "spread_across_methods_in_powers_of_ten": 2.8, "in_ωB97M-V": {"set_by": "the saddle", "ΔH_kJ_per_mol": 374, "log10_of_the_prefactor_of_exp(−ΔH/RT)_per_s": 12.9}}, "300 °C": {"log10_of_the_rate_per_s": {"ωB97M-V": -21.2, "PBE0-D3(BJ)": -20.2, "r²SCAN-D4": -19.4, "ωB97M(2)": -21.8, "CCSD(T)": -21.5}, "spread_across_methods_in_powers_of_ten": 2.3, "in_ωB97M-V": {"set_by": "the saddle", "ΔH_kJ_per_mol": 374, "log10_of_the_prefactor_of_exp(−ΔH/RT)_per_s": 12.9}}, "400 °C": {"log10_of_the_rate_per_s": {"ωB97M-V": -16.1, "PBE0-D3(BJ)": -15.2, "r²SCAN-D4": -14.6, "ωB97M(2)": -16.6, "CCSD(T)": -16.3}, "spread_across_methods_in_powers_of_ten": 2.0, "in_ωB97M-V": {"set_by": "the saddle", "ΔH_kJ_per_mol": 374, "log10_of_the_prefactor_of_exp(−ΔH/RT)_per_s": 13.0}}}, "species": [{"species": "SiMe3(iPr)", "name": "isopropyltrimethylsilane", "formula": "C6H16Si", "spin": "singlet", "starts_relaxed": {"by the learned potential": 24, "by DFT, until clearly higher": 1}, "in_PBE0-D3(BJ)": {"bonds_to_the_centre": [{"ligand": "Me", "count": 3, "distances_Å": {"Si–C": 1.877}, "bond_order": 0.9, "relaxed_force_constant_N_per_m": 281, "ligand's_intrinsic_charge_e": -0.3}, {"ligand": "iPr", "count": 1, "distances_Å": {"Si–C": 1.893}, "bond_order": 0.85, "relaxed_force_constant_N_per_m": 265, "ligand's_intrinsic_charge_e": -0.28}], "angles_degrees": {"C–Si–C": [109, 110]}, "centre's_charge_e": {"intrinsic": 1.17, "Bader": 2.83}, "dipole_moment_D": 0.13, "highest_filled_level_eV": -7.5, "orbital_gap_eV": 7.26, "zero_point_energy_kJ_per_mol": 536.4, "entropy_at_298_K_J_per_mol_K": 430, "strongest_harmonic_infrared_bands_[cm⁻¹,km/mol]": [[852, 142], [866, 123], [1270, 90], [3028, 79], [3127, 71]], "atoms_Å": "Si 0.000 0.000 0.000; C 1.114 -1.456 -0.401; H 2.144 -1.125 -0.553; H 1.116 -2.187 0.411; H 0.793 -1.968 -1.311; C 0.670 0.885 1.513; H 1.702 1.203 1.350; H 0.658 0.232 2.390; H 0.083 1.775 1.751; C -0.020 1.186 -1.455; H -0.394 0.703 -2.360; H -0.650 2.055 -1.254; H 0.988 1.550 -1.667; C -2.693 0.511 0.755; C -1.752 -0.622 0.354; C -2.327 -1.413 -0.817; H -2.331 1.058 1.628; H -2.813 1.231 -0.059; H -3.689 0.129 0.996; H -1.655 -1.303 1.210; H -3.323 -1.800 -0.580; H -1.700 -2.265 -1.087; H -2.430 -0.785 -1.706"}}, {"species": "SiHMe3", "name": "trimethylsilane", "formula": "C3H10Si", "spin": "singlet", "starts_relaxed": {"by the learned potential": 16, "by DFT, until clearly higher": 1}, "in_PBE0-D3(BJ)": {"bonds_to_the_centre": [{"ligand": "H", "count": 1, "distances_Å": {"Si–H": 1.493}, "bond_order": 0.92, "relaxed_force_constant_N_per_m": 271, "ligand's_intrinsic_charge_e": -0.16}, {"ligand": "Me", "count": 3, "distances_Å": {"Si–C": 1.873}, "bond_order": 0.91, "relaxed_force_constant_N_per_m": 285, "ligand's_intrinsic_charge_e": -0.29}], "angles_degrees": {"C–Si–C": [110], "C–Si–H": [109]}, "centre's_charge_e": {"intrinsic": 1.03, "Bader": 2.81}, "dipole_moment_D": 0.59, "highest_filled_level_eV": -8.54, "orbital_gap_eV": 8.36, "zero_point_energy_kJ_per_mol": 311.5, "entropy_at_298_K_J_per_mol_K": 331, "strongest_harmonic_infrared_bands_[cm⁻¹,km/mol]": [[868, 61], [911, 317], [1273, 77], [2176, 158], [3130, 58]], "atoms_Å": "Si 0.000 0.000 0.000; H -1.474 -0.203 0.126; C 0.868 -1.176 1.171; H 0.572 -0.993 2.206; H 1.953 -1.056 1.107; H 0.632 -2.216 0.934; C 0.400 1.775 0.447; H 0.096 2.003 1.471; H -0.112 2.474 -0.218; H 1.474 1.962 0.366; C 0.504 -0.354 -1.769; H -0.006 0.313 -2.466; H 1.581 -0.216 -1.899; H 0.263 -1.381 -2.051"}}, {"species": "propene", "name": "propene", "formula": "C3H6", "smiles": "C=CC", "spin": "singlet"}], "run_times": ["search over shapes, conformers and spins, with the learned potential OrbMol-v2, 3 runs (9 to 23 atoms): 18 to 57 s each on 4 vCPUs (AMD EPYC).", "PBE0-D3(BJ) relaxations and vibrations, in the DFT code (23 atoms): 83 s on 8 vCPUs (AMD EPYC).", "single points in four functionals, with PBE0's charges and bond orders, in the DFT code, 2 runs (23 atoms): 91 to 95 s each on 8 vCPUs (AMD EPYC).", "PBE0-D3(BJ) relaxations and vibrations, in the DFT code, 2 runs (9 to 14 atoms): 12 to 23 s each on 4 vCPUs (AMD EPYC).", "single points in four functionals, with PBE0's charges and bond orders, in the DFT code, 2 runs (9 to 14 atoms): 27 to 48 s each on 4 vCPUs (AMD EPYC).", "CCSD(T) in a triple-zeta basis, and MP2 in a quadruple-zeta one, in the DFT code, 3 runs (14 to 23 atoms): 14 to 422 s each on 16 vCPUs (AMD EPYC).", "CCSD(T) in a triple-zeta basis, and MP2 in a quadruple-zeta one, in the DFT code (9 atoms): 7 s on 8 vCPUs (AMD EPYC).", "search for the saddle point, with the learned potential OrbMol-v2 (23 atoms): 513 s on 4 vCPUs (AMD EPYC).", "PBE0-D3(BJ) saddle search and vibrations, in the DFT code (23 atoms): 105 s on 8 vCPUs (AMD EPYC)."]}